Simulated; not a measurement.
{"formula": "TaNi3S4", "space_group": "P-43m", "property": "magnetic ground state among collinear orders", "method": {"name": "r²SCAN", "program": "dft", "known_error": "On metals of V to Ni other than oxides and halides in our tests, it told rightly whether a magnet has a net moment or is an antiferromagnet in 82 of 96, made strong magnets' net moments 14% too large on average, and gave moments to 13 of 22 that have no magnetic order. Its competing phases and elements may have used any of our builds. Put on one zero, their energies agreed within 0.13 meV per atom in nine of ten, but about one magnetic run in fifty ended in another state."}, "notes": ["The moments are spins alone, and a site's is that within a sphere whose radius is about 0.4 of its atom's shortest bond.", "The values with spin–orbit coupling rest on a further run, with no atom moved and the spins started along c. All the others leave it out.", "Without a U, r²SCAN can turn an insulating sulfide or selenide with moments into a metal, as r²SCAN did GaV₄S₈ in our tests, though most such metals had no gap in HSE06 either.", "r²SCAN can give a metal moments that are too large, or that the real one lacks, and can choose the wrong order."], "caution": "Some of these results are doubtful; see the notes after them.", "structure": {"cell": {"a": 5.349}, "sites": [["Ni", "3c", 0, 0.5, 0.5], ["Ta", "1b", 0.5, 0.5, 0.5], ["S", "4e", 0.2513, 0.2513, 0.2513]], "relaxed_in": "r²SCAN", "starting_structure": "a calculated one from the Alexandria database"}, "values": {"magnetic_order": "ferromagnetic", "kind_of_order_is_decided_in_this_method": true, "net_moment_μB_per_formula_unit": 3.0, "magnetisation_T": 0.23, "site_moments_μB": {"Ni": 0.82, "S": 0.11}, "spin_polarisation_at_fermi_level_percent": -100, "whole_band_gap_of_the_insulating_spin_eV": 2.14, "with_spin_orbit": {"sizes_of_spin_moments_μB": {"Ni": 0.82}, "net_spin_moment_μB_per_formula_unit": 2.99}, "without_it_on_the_same_k_points": {"sizes_of_spin_moments_μB": {"Ni": 0.83}, "net_spin_moment_μB_per_formula_unit": 3.0}, "list_of_orders": [{"order": "parallel spins", "energy_meV_per_magnetic_atom": 0}, {"order": "spins opposed in 1/4 of the Ni–Ni pairs at 3.78 Å", "energy_meV_per_magnetic_atom": 34}, {"order": "spins opposed in 1/3 of the Ni–Ni pairs at 3.78 Å", "energy_meV_per_magnetic_atom": 41}, {"order": "spins opposed in half of the Ni–Ni pairs at 3.78 Å (0.6 μB on Ni)", "energy_meV_per_magnetic_atom": 79}]}, "ground_state": {"method": "r²SCAN", "program": "dft", "energy_above_hull_meV_per_atom": 104}, "notes_on_the_results": {"notes": ["By their coarse meshes of k-points, the list's energies can be several meV off.", "The polarisation is averaged over about 0.1 eV, and is negative since it favours the minority spin.", "This is the lowest state found from seven collinear starts. The list's distances and energies, per Ni, are from rougher runs with fewer k-points, on the structure relaxed from parallel spins. With the two compared states relaxed and with the full k-points, the best other state of short period (spins opposed in 1/3 of the pairs at 3.78 Å) lies 40 meV per Ni higher. An order that turns over less often, as with two layers up and two down, or unevenly, as with one spin in four, lies closer to parallel spins, at +34 meV per Ni in the rougher runs, but isn't counted as the best other state. The list leaves out further states, from +88 up.", "It is a half-metal, with its gap in the majority spin."]}}